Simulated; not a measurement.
{"formula": "Ca2BiCrO6", "space_group": "P2_1/m", "property": "magnetic ordering temperature, exchange couplings and magnons", "method": {"name": "r²SCAN+U (U = 1 eV on Cr) fit to collinear orders' energies, with a classical Monte Carlo", "program": "The DFT code and UppASD 6.0.2", "known_error": "On oxides and fluorides with a U it was mostly too low, and came within a quarter of the measured ordering temperature for 7 of 9 in our first test but only 1 of 11 in a second, where it gave 0.1 to 2 times the measured one, and it was far too high for a ferromagnetic iodide."}, "notes": ["These values belong to the calculated collinear order, which may well not be the real one, and another order would have others.", "The couplings are from the energies of collinear orders, with the relaxed crystal held. 17 runs were made, in cells of up to 40 atoms. The k-meshes have 36 to 72 points.", "The Curie–Weiss temperature is much rougher than an ordering temperature, and can have the wrong sign where couplings compete.", "With the same couplings, quantum spins S would have mean-field and Curie–Weiss temperatures (S + 1)/S times as large as these classical ones.", "With a U the couplings and magnons may still be too strong. Classical spins order too low, which can hide that in the temperature.", "The values leave out spin–orbit coupling.", "The remaining notes are on the crystal's structure and ground state.", "In our tests on oxides, the gap in r²SCAN with a U missed measured ones by 0.5 eV on average, and was about as often too wide as too narrow.", "r²SCAN+U can choose the wrong magnetic order, or give one to a crystal that really has none."], "caution": "Some of these results are doubtful; see the notes after them.", "values": {"neel_temperature_K": null}, "structure": {"cell": {"a": 5.441, "b": 7.956, "c": 5.654, "beta": 89.84}, "sites": [["Ca", "2e", 0.0198, 0.25, 0.4243], ["Ca", "2e", 0.4917, 0.25, 0.9542], ["Cr", "2a", 0, 0, 0], ["Bi", "2d", 0.5, 0, 0.5], ["O", "2e", 0.614, 0.25, 0.542], ["O", "2e", 0.9052, 0.25, 0.0328], ["O", "4f", 0.1912, 0.0554, 0.7034], ["O", "4f", 0.2983, 0.056, 0.1963]], "relaxed_in": "r²SCAN+U (U = 1 eV on Cr)", "starting_structure": "a guess, made by putting other elements into a known structure and scaling its cell"}, "ground_state": {"method": "r²SCAN+U", "program": "dft", "energy_above_hull_meV_per_atom": 117, "magnetic_order": "antiferromagnetic"}, "notes_on_the_results": {"notes": ["The fit is too poor for any of the figures below to be given as a value. Such a misfit comes from couplings of more than two spins, from orbitals that are filled differently in different orders, or from longer couplings than could be fitted.", "They are fitted to E = −Σ J e·e over pairs of unit vectors, so a positive J favours parallel spins. There are 7 couplings, out to 8.0 Å, which take in those of longer bonds. Of the couplings, 1 is too small to tell from none, and taken as none. The fit has no separate term for one bond within that reach, at 7.86 Å, so its coupling is either missing or taken in by others. The fit misses the energies by 0.16 meV per spin, where those energies span 2.5 meV per spin. The spins are Cr 3.0 μB, by the orders' net moments.", "The chief couplings in meV, each with the first atom's number of such neighbours and how their spins lie: Cr–Cr −0.17 (2 at 3.98 Å, opposed), +0.33 (2 at 5.44 Å, parallel), +0.30 (2 at 5.65 Å, parallel), −0.21 (4 at 6.91 Å, opposed), −0.18 (2 at 7.84 Å, parallel), +0.31 (2 at 7.96 Å, parallel).", "All of one atom's couplings add up to: Cr +2.68 meV. In such a sum each counts as positive where it favours this order. In the model, parallel spins lie 1.2 meV per spin above this order, with the structure held.", "In the model this order is stable against every small turn, so no spiral, canting or other order lies lower.", "In a classical Monte Carlo (UppASD) it orders at 7.7 K, against 10 K in mean field. The Curie–Weiss temperature is +1.3 K for these classical spins.", "Magnons, by UppASD's linear spin-wave theory without anisotropy: their band is 3.3 meV wide, and long waves travel at 0.83 km/s in the fastest direction and 0.24 in the slowest.", "The remaining notes are on the crystal's structure and ground state.", "The crystal lies 117 meV per atom above another structure of this formula, one from OQMD in space group Cmc2_1."]}, "run_times": {"this_property": ["r²SCAN+U single point, 17 runs (spin-polarised): from 14 s (20 atoms, 72 k-points) to 32 s (40 atoms, 36 k-points) on 16 vCPUs, summing to 6.2 min.", "UppASD, classical Heisenberg Monte Carlo temperature scan with the model's ground state and spin waves (2 spins and 14 couplings per cell, supercells of some thousands of spins): 26 s on 16 vCPUs (AMD EPYC).", "Together these used 1.8 vCPU-hours."]}}